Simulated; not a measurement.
{"formula": "EuCm3(PO4)4", "space_group": "Cm", "property": "orbital make-up of the electronic states", "method": {"name": "r²SCAN, with Löwdin's projections of the states", "program": "our DFT code", "known_error": "In our tests on 61 crystals, our DFT code and VASP agreed within 0.05 eV on a centre and 1 point on a share nine times in ten, but another choice of orbitals often changes a share by 10 to 60% of itself, and typically moves a centre by 0.1 eV, or by 0.3 for an early metal's d and 0.7 for a metal's p."}, "notes": ["Our DFT code projects the states on free atoms' orbitals, made orthogonal by Löwdin's method, and our own script averages over energy, so counts and shares are approximate.", "A shell's centre is the mean energy of the middle 80% of its filled states, over all its element's atoms, and its marks are the means around their 10% and 90% points. Its count includes its share of the bonds, so a formally empty shell has one too.", "What a shell has below the lowest energy that is counted, as in the 2s bands of N, O and F, is left out, so its count can be short.", "Energies are from the valence-band top, and states are counted down to −12 eV. A shell may have gaps between its marks, so its centre is a mean and needn't be a level. Weight in a distant band can pull a mark far out, and the centre too.", "In reality the 5f states of Cm are much changed by spin–orbit coupling and by correlation, which are left out, so their figures are only a rough guide.", "The shares of the highest filled and the lowest empty state are means over any states that are degenerate with them. Those within 0.3 eV can differ, since a flatter band nearby can outweigh that state.", "The rest of the states lies in shells that aren't named, such as most elements' outer s, or in no orbital, as between the atoms. Most metals' empty p shells aren't projected on, so their neighbours' counts and shares take in part of that weight.", "The d shells of Eu and Cm are wide enough to take in part of the neighbours' states, so their weight in the filled states can be too high.", "These states are calculated without spin–orbit coupling, which would split Eu 4f.", "The remaining notes are on the crystal's structure and ground state.", "Nearly all the compounds of Cm from which the hull is built are copies of like elements' compounds, so a missing competing phase is likelier than usual.", "r²SCAN puts Eu's filled 4f levels too high, which narrows the gap of a compound of divalent Eu or closes it, and its volume can be 5% too small. It also binds trivalent Eu too weakly, by about 0.6 eV for each Eu atom beyond its usual error, in our test against measurement.", "Beside the open 4f shell of trivalent Ce, Eu or Yb, the gap in r²SCAN usually opens at the 4f levels, and was 4 to 8 times too narrow in our tests on five oxides.", "r²SCAN can choose the wrong magnetic order, or give one to a crystal that really has none."], "caution": "The crystal's structure or ground state is in some doubt; see the notes after the results.", "structure": {"cell": {"a": 9.389, "b": 7.06, "c": 9.39, "beta": 97.51}, "sites": [["Eu", "2a", -0.0002, 0, -0.0003], ["Cm", "2a", 0.1253, 0, 0.6247], ["Cm", "2a", 0.4999, 0, 0.4994], ["Cm", "2a", 0.625, 0, 0.1236], ["P", "2a", 0.2493, 0, 0.2483], ["P", "2a", 0.3741, 0, 0.8754], ["P", "2a", 0.751, 0, 0.7503], ["P", "2a", 0.875, 0, 0.3739], ["O", "2a", 0.2112, 0, 0.884], ["O", "2a", 0.24, 0, 0.4113], ["O", "2a", 0.3841, 0, 0.7124], ["O", "2a", 0.4123, 0, 0.2397], ["O", "2a", 0.712, 0, 0.3826], ["O", "2a", 0.741, 0, 0.9127], ["O", "2a", 0.8851, 0, 0.2113], ["O", "2a", 0.9144, 0, 0.7428], ["O", "4b", 0.1746, 0.3281, 0.6727], ["O", "4b", 0.1724, 0.1719, 0.1715], ["O", "4b", 0.4514, 0.328, 0.4514], ["O", "4b", 0.4511, 0.1724, 0.952]], "relaxed_in": "r²SCAN", "starting_structure": "a guess, made by putting other elements into another crystal's structure, with its cell estimated from like compounds, by learned potentials and a fit to DFT's volumes"}, "values": {"filled_shells": {"Eu 5d": {"electrons_per_atom": 1.1, "centre_eV": -3.86, "lower_mark_eV": -6.7, "upper_mark_eV": -1.6}, "Eu 4f": {"electrons_per_atom": 6.2, "centre_eV": -1.16, "lower_mark_eV": -2.0, "upper_mark_eV": -0.6}, "Cm 6d": {"electrons_per_atom": 1.1, "centre_eV": -3.88, "lower_mark_eV": -6.7, "upper_mark_eV": -1.4}, "Cm 5f": {"electrons_per_atom": 7.1, "centre_eV": -0.51, "lower_mark_eV": -1.9, "upper_mark_eV": -0.1}, "P 3p": {"electrons_per_atom": 1.0, "centre_eV": -5.55, "lower_mark_eV": -6.0, "upper_mark_eV": -3.7}, "O 2p": {"electrons_per_atom": 4.9, "centre_eV": -3.13, "lower_mark_eV": -6.3, "upper_mark_eV": -1.0}}, "shares_within_0.3_eV_of_the_valence_band_top_percent": {"Cm 5f": 70, "O 2p": 26, "Eu 4f": 2, "Cm 6d": 1, "the rest": 1}, "shares_within_0.3_eV_of_the_conduction_band_bottom_percent": {"Eu 4f": 85, "O 2p": 10, "Cm 5f": 4, "the rest": 1}, "shares_of_the_highest_filled_state_percent": {"Cm 5f": 64, "O 2p": 32, "Eu 4f": 2, "Cm 6d": 1, "the rest": 1}, "shares_of_the_lowest_empty_state_percent": {"Eu 4f": 83, "O 2p": 11, "Cm 5f": 4, "the rest": 1}, "other_spins_edge_below_the_valence_band_top_eV": 0.09, "other_spins_edge_above_the_conduction_band_bottom_eV": 3.93, "top_and_bottom_have_opposite_spins": false}, "ground_state": {"method": "r²SCAN", "program": "our DFT code", "energy_above_hull_meV_per_atom": 9, "magnetic_order": "ferrimagnetic", "kind_of_order_is_decided_in_this_method": false}, "notes_on_the_results": {"notes": ["The remaining notes are on the crystal's structure and ground state.", "Its Eu has a moment of about 6 μB, which marks it as trivalent, or nearly so. The real trivalent ion has no moment in its ground state, since its orbital moment, which is left out here, cancels its spin. r²SCAN also puts its one empty majority-spin 4f level at or just above the Fermi level, which closes any real gap or makes it far too narrow.", "The magnetic order is undecided, since the lowest states are too close to rank with confidence."]}, "run_times": {"this_property": ["Our DFT code, r²SCAN single point with density of states (24 atoms, 100 k-points, 600-point k-mesh for the density of states, spin-polarised): 7.7 min on 16 vCPUs (Intel Xeon).", "Our DFT code, r²SCAN single point with density of states (24 atoms, 320 k-points, 600-point k-mesh for the density of states, spin-polarised): 8.4 min on 32 vCPUs (Intel Xeon).", "Together these used 6.6 vCPU-hours."]}}